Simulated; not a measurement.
{"series": "Exchange of hydroxide, oxide or water for H₂O₂, to give V(V) with n × peroxide, at a net charge of −1", "what_changes": "the number of ligands, n", "about": "These values are gathered from the members' own records, and the series may have further members that aren't given here. A pair of members is compared in the methods that have both. The methods disagree on it if two put it in opposite orders, each by more than any stated margin, and it's otherwise too close to tell if one is within that margin. Signs are counted likewise. A percentage is null where the mean size is within the margin. Agreement between methods doesn't show that they're right.", "quantities": [{"quantity": "log₁₀ K of exchange, with 12 outer waters", "methods_and_checks": ["Single points in def2-TZVPD and SMD water, with any CCSD(T) in a local approximation (DLPNO) and near its basis limit, on B3LYP-D4's structures and vibrations of the lowest forms that a learned potential proposed, at 25 °C. Any CCSD(T) has ωB97M-V's outer waters. All methods share their arrangements, which scatter by about 6 kJ/mol a solute, so small differences between members may be chance. We found too few measured constants of this sort to check it. As a rough guide, this is the check of our binding constants. Against 553 binding constants that were measured, or follow from measured constants, ωB97M-V's values with 12 outer waters were 2.5 powers of ten off on average (50% of their mean size), with a mean error of +1.8.", "The local approximation can err more for a metal's oxo ions than for other species. On seven such reactions it was within 0.04 eV of canonical CCSD(T) for four, and off by 1.0, 2.2 and 2.3 powers of ten for the rest, the last being for HMnO₄'s pKa with no outer waters, which it puts at −2.0 against the canonical −4.3 (about 50% off)."], "members": [{"member": "n = 1", "note": "[VO₂(OH)₂]⁻ + H₂O₂ ⇌ [VO(O₂)(OH)₂]⁻ + H₂O. Its record lists a doubt.", "ωB97M-V": 4.1, "PBE0-D3(BJ)": 4.8, "r²SCAN-D4": 5.2, "CCSD(T)": 3.8}, {"member": "n = 2", "note": "[VO(O₂)(OH)₂]⁻ + H₂O₂ ⇌ [VO(O₂)₂(H₂O)]⁻ + H₂O. Its record lists a doubt.", "ωB97M-V": 9.9, "PBE0-D3(BJ)": 9.4, "r²SCAN-D4": 10.7}, {"member": "n = 3", "note": "[VO(O₂)₂(H₂O)]⁻ + H₂O₂ ⇌ [VO(H₂O₂)(O₂)₂]⁻ + H₂O.", "ωB97M-V": -3.8, "PBE0-D3(BJ)": -3.2, "r²SCAN-D4": -2.8, "CCSD(T)": -4.4}]}, {"quantity": "log₁₀ K of exchange, with no outer waters", "methods_and_checks": ["Single points in def2-TZVPD and SMD water, with any CCSD(T) in a local approximation (DLPNO) and near its basis limit, on B3LYP-D4's structures and vibrations of the lowest forms that a learned potential proposed, at 25 °C. Each species' form was chosen by ωB97M-V, allowing for outer waters, and so needn't be its lowest without them, or in another method. We found too few measured constants of this sort to check it. As a rough guide, this is the check of our binding constants. Against 553 binding constants that were measured, or follow from measured constants, ωB97M-V's values with no outer waters were 9.3 powers of ten off on average (185% of their mean size), with a mean error of +9.3.", "The local approximation can err more for a metal's oxo ions than for other species. On seven such reactions it was within 0.04 eV of canonical CCSD(T) for four, and off by 1.0, 2.2 and 2.3 powers of ten for the rest, the last being for HMnO₄'s pKa with no outer waters, which it puts at −2.0 against the canonical −4.3 (about 50% off)."], "members": [{"member": "n = 1", "note": "[VO₂(OH)₂]⁻ + H₂O₂ ⇌ [VO(O₂)(OH)₂]⁻ + H₂O. Its record lists a doubt.", "ωB97M-V": 4.3, "PBE0-D3(BJ)": 4.7, "r²SCAN-D4": 6.9, "LC-ωPBE-D3(BJ)": 4.2, "CCSD(T)": 4.0}, {"member": "n = 2", "note": "[VO(O₂)(OH)₂]⁻ + H₂O₂ ⇌ [VO(O₂)₂(H₂O)]⁻ + H₂O. Its record lists a doubt.", "ωB97M-V": 4.9, "PBE0-D3(BJ)": 4.5, "r²SCAN-D4": 6.2, "LC-ωPBE-D3(BJ)": 5.0}, {"member": "n = 3", "note": "[VO(O₂)₂(H₂O)]⁻ + H₂O₂ ⇌ [VO(H₂O₂)(O₂)₂]⁻ + H₂O.", "ωB97M-V": -3.9, "PBE0-D3(BJ)": -4.0, "r²SCAN-D4": -3.4, "LC-ωPBE-D3(BJ)": -4.3, "CCSD(T)": -4.5}]}, {"quantity": "the product's shortest bond from the centre to that ligand, in Å", "methods_and_checks": ["B3LYP-D4 in C-PCM water, with no outer waters. Each species' form was chosen by ωB97M-V, allowing for outer waters, and so needn't be its lowest without them, or in another method."], "members": [{"member": "n = 1", "note": "In [VO(O₂)(OH)₂]⁻.", "B3LYP-D4": 1.858}, {"member": "n = 2", "note": "In [VO(O₂)₂(H₂O)]⁻.", "B3LYP-D4": 1.852}, {"member": "n = 3", "note": "In [VO(H₂O₂)(O₂)₂]⁻.", "B3LYP-D4": 1.84}]}]}